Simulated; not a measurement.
{"formula": "Rb3SmHo2Te6", "space_group": "C2/m", "property": "effective masses", "method": {"name": "r²SCAN+rVV10 without spin–orbit coupling or phonons, as the bare bands' conductivity masses, averaged over each edge's carriers at 300 K", "program": "Our DFT code and BoltzTraP2 26.3.1", "known_error": "We have no test with 4f electrons in the core, and in our tests against HSE06 with spin–orbit coupling, r²SCAN's mean masses were 8% off for the electrons of 12 semiconductors and 13% off for the holes of nine, which were mostly too light."}, "notes": ["A carrier's mass is the harmonic mean over directions.", "The distance to the next band is the least at one k-point, among the states within 0.1 eV of the edge.", "Spin–orbit coupling on its heavy atoms can change the masses markedly.", "Real 4f levels, which are left out, can lie within the gap, and then take the place of a band edge.", "Coordinates of k are in the reciprocal axes of the conventional cell.", "The remaining notes are on the crystal's structure and ground state.", "Sm and Ho are calculated as trivalent, with their 4f electrons held in the core, so those moments and levels are left out. Their PAW files are pslibrary's, regenerated with an added f projector that was set by agreement with VASP.", "Sm's empty 4f level may really lie below the conduction band, and narrow the gap.", "The ground state leaves out spin–orbit coupling, which may narrow its gap.", "The gap in r²SCAN+rVV10 is typically 20 to 30% too narrow, by our tests."], "structure": {"cell": {"a": 7.779, "b": 13.474, "c": 8.825, "beta": 107.09}, "sites": [["Rb", "2a", 0, 0, 0], ["Rb", "4g", 0, 0.3353, 0], ["Sm", "2d", 0, 0.5, 0.5], ["Ho", "4h", 0, 0.1669, 0.5], ["Te", "4i", 0.2281, 0, 0.7017], ["Te", "8j", 0.2371, 0.3305, 0.7026]], "relaxed_in": "r²SCAN+rVV10", "starting_structure": "a calculated one from the Alexandria database"}, "values": {"electron_mass_mₑ": 0.48, "electron_masses_by_direction_mₑ": {"along b": 0.42, "along a": 0.42, "normal to the ab plane": 0.72}, "electron_density_of_states_mass_mₑ": 1.3, "effective_density_of_conduction_states_at_300_K_per_cm3": 3.8e+19, "conduction_bottom_at": "zone-boundary point k = (0, 1, 0)", "distance_to_the_next_conduction_band_eV": 0.2, "hole_mass_mₑ": 0.52, "hole_masses_by_direction_mₑ": {"along a": 0.37, "along b": 0.37, "normal to the ab plane": 2.5}, "hole_density_of_states_mass_mₑ": 1.0, "effective_density_of_valence_states_at_300_K_per_cm3": 2.7e+19, "valence_top_at": "Γ", "distance_to_the_next_valence_band_eV": 0.0}, "ground_state": {"method": "r²SCAN+rVV10", "program": "our DFT code", "energy_above_hull_meV_per_atom": 1, "magnetic_order_without_4f_moments": "none"}, "notes_on_the_results": {"notes": ["Two bands meet at the valence top, to within 5 meV."]}, "run_times": {"this_property": ["Our DFT code, r²SCAN+rVV10 single point with band energies, 6 runs (12 atoms, 3×3×3 k-mesh): from 8 s (bands at 42 k-points) to 44 s (bands at 320 k-points) on 16 vCPUs (Intel Xeon), summing to 2.5 min.", "BoltzTraP2, band interpolation and Boltzmann transport (12 atoms, 6 bands, 801 irreducible k-points): 21 s on 4 vCPUs (AMD EPYC).", "Together these used 42 vCPU-minutes."]}}